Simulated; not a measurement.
{"formula": "La6GeSe3S2", "space_group": "C2/m", "property": "band gap", "method": {"name": "HSE06, without phonons or spin–orbit coupling", "program": "dft", "known_error": "In our tests HSE06 closed several narrow gaps, of up to 0.3 eV, and an optical one of 0.75 eV. A zero can also be false where the real crystal has a lower symmetry."}, "notes": ["The calculation keeps the crystal's symmetry, so it could miss a gap that needs orbitals or charges to order, or atoms to pair."], "values": {"band_gap_eV": 0.0}, "structure": {"cell": {"a": 18.686, "b": 4.274, "c": 8.559, "beta": 103.81}, "sites": [["La", "4i", 0.1644, 0, 0.0914], ["La", "4i", 0.1701, 0, 0.5749], ["La", "4i", 0.4968, 0, 0.7541], ["Ge", "2a", 0, 0, 0], ["Se", "2c", 0, 0, 0.5], ["Se", "4i", 0.3336, 0, 0.1684], ["S", "4i", 0.3324, 0, 0.6654]], "relaxed_in": "r²SCAN+rVV10", "starting_structure": "a calculated one from the Alexandria database"}, "ground_state": {"method": "r²SCAN+rVV10", "program": "dft", "energy_above_hull_meV_per_atom": 20, "band_gap_eV": 0.0, "magnetic_order": "none"}, "run_times": {"this_property": ["HSE06 single point with band energies (12 atoms, 80 k-points, bands at 14 k-points): 41 s on 32 vCPUs (AMD EPYC)."]}}